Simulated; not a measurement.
{"conductor": "PtAl (B20)", "space_group": "P2_13 (198)", "shape": "a free-standing wire along [100]", "atoms_in_the_bare_cut's_repeat": "Al58Pt58", "nominal_diameter_nm_at_r²SCAN's_lattice": 2.1, "series": ["The wires of PtAl (B20) along [100]"], "about": "The ballistic conductance counts the channels that are open along the current, with the atoms at rest. It's the most that this perfect periodic structure could pass, with ideal contacts, and isn't a resistivity: a real line conducts far less once it's longer than a mean free path, and roughness can scatter its surface's states most.", "method": "Plane-wave PAW DFT in VASP, in r²SCAN, PBEsol and RPBE, at 450 eV, with the datasets Al and Pt, about 11 Å of vacuum and no dipole correction. The structure is r²SCAN's, and in PBEsol and RPBE it's scaled evenly to that method's own bulk volume, without being relaxed again. The self-consistent run, which gives the work function, has a Gaussian smearing of 0.06 eV, and k-points that span 60 Å or more. In its fixed potential we took the bands and their slopes at 51 k-points in r²SCAN, on a mesh that is 3 times as fine near the Fermi level. Our own script then continued each level linearly across its cell of that mesh, found the chemical potential at 300 K, and averaged the number of open channels over the electrons' energies. The bulk's values are calculated likewise, along the same direction. The nominal diameter and cross-section are those of a cylinder that holds the conductor's atoms at the bulk's mean volume for an atom. The excess energy is at 0 K, over as much of the bulk crystal as its atoms make. 1 fΩ m² is 10⁻¹⁵ Ω m², and one quantum is 77.5 µS.", "structure_found_by": "Of the round cuts of about this diameter through the crystal, we took the one that breaks the fewest bonds for its girth and keeps near the formula, by a count of bonds and not by DFT. It keeps r²SCAN's bulk lattice along its axis, in the shortest repeat. PBEsol relaxed all its atoms, both as cut and from a shaken start with no symmetry. The shaken one ended no lower, to within 26 meV, so r²SCAN then relaxed the other. Longer repeats and other packings weren't searched, so it needn't be the lowest form, and a real wire might reconstruct or break up. r²SCAN's relaxation has 0.1 eV of smearing, and k-points that span 40 Å or more. With those it also tried a start with parallel moments and one with mixed signs. No moment of 0.1 μB stayed that lowers the cell by 3 meV, so the final runs start with no spin.", "tests": "Our sums gave free electrons' exact conductance within 1% in one, two and three dimensions, but they can miscount at a node or a small gap, usually upwards, unless the mesh there is very fine. Several metals' bulk conductances are within about 1% of those that a second code, our DFT code, gave by another method, and CoSi's and CuAl2's within 3%. A finer mesh moved most tested bulks' by at most about 1%. In six wires, of Cu, Ru, Mo, NiAl, CoSi and NbAs, a cutoff of 600 eV, 5 Å more vacuum or denser k-points in the self-consistent run moved r²SCAN's conductance by at most 1.3%, its excess energy by 0.2% and its work function by 0.09 eV (2%). Two other settings matter more. ", "lab_check": "The conductance hasn't been checked against measurements. The work functions missed our check, on 24 clean faces of ten elements, in films of 1.5 nm or more, against Derry, Kern and Worth's recommended values (as arXiv:1902.07811 quotes them). On average r²SCAN's were 0.28 eV (5.9%) off, PBEsol's 0.20 eV (4.2%) and RPBE's 0.41 eV (8.7%), mostly too low, where our mark was 5%. Their changes between faces were 38 to 43% off, against a mark of 35%, though about 89% had the right sign.", "results": {"r²SCAN": {"ballistic_conductance_along": {"[100]": {"in_quanta_of_2e2_over_h": 8.32, "per_area_of_the_cross_section_per_fOhm_m2": 0.187, "the_bulk's_per_fOhm_m2": 0.202, "over_the_bulk's": 0.924, "quanta_with_the_chemical_potential_shifted_by_eV": {"-0.2": 7.92, "-0.1": 7.65, "+0.1": 5.31, "+0.2": 5.47}, "conductivity_over_the_bulk's_if_all_states_had_one_lifetime": 0.322}}, "density_of_states_at_the_chemical_potential_per_eV_and_atom_of_the_conductor": 0.34, "the_bulk's_density_of_states": 0.136, "work_function_eV": 4.75, "excess_energy_eV_per_atom": 0.312, "excess_energy_per_nominal_surface_J_m2": 1.81}, "PBEsol": {"lengths_scaled_by": 0.9981, "ballistic_conductance_along": {"[100]": {"in_quanta_of_2e2_over_h": 8.11, "per_area_of_the_cross_section_per_fOhm_m2": 0.183, "the_bulk's_per_fOhm_m2": 0.209, "over_the_bulk's": 0.876, "quanta_with_the_chemical_potential_shifted_by_eV": {"-0.2": 8.17, "-0.1": 8.0, "+0.1": 5.71, "+0.2": 5.72}, "conductivity_over_the_bulk's_if_all_states_had_one_lifetime": 0.299}}, "density_of_states_at_the_chemical_potential_per_eV_and_atom_of_the_conductor": 0.357, "the_bulk's_density_of_states": 0.149, "work_function_eV": 4.75, "excess_energy_eV_per_atom": 0.327, "excess_energy_per_nominal_surface_J_m2": 1.9}, "RPBE": {"lengths_scaled_by": 1.0133, "ballistic_conductance_along": {"[100]": {"in_quanta_of_2e2_over_h": 7.71, "per_area_of_the_cross_section_per_fOhm_m2": 0.169, "the_bulk's_per_fOhm_m2": 0.232, "over_the_bulk's": 0.727, "quanta_with_the_chemical_potential_shifted_by_eV": {"-0.2": 8.6, "-0.1": 8.53, "+0.1": 5.67, "+0.2": 5.97}, "conductivity_over_the_bulk's_if_all_states_had_one_lifetime": 0.251}}, "density_of_states_at_the_chemical_potential_per_eV_and_atom_of_the_conductor": 0.362, "the_bulk's_density_of_states": 0.185, "work_function_eV": 4.57, "excess_energy_eV_per_atom": 0.258, "excess_energy_per_nominal_surface_J_m2": 1.45}}, "agreement_on_the_conductance_per_area": {"[100]": {"range_across_methods_as_percent_of_their_mean": 10, "it_is": "below the bulk's in every method"}}, "inside_the_wire": {"about": "In r²SCAN. The shares of the conductance along [100] weigh each state by its projections on the atoms' spheres, which favour d orbitals.", "a_bond_joins_atoms_of_the_ideal_cut_within_A": 3.12, "percent_of_the_bulk's_bonds_lost": 13, "mean_change_in_a_bond's_length_percent": -0.7, "widest_distance_across_between_nuclei_A": 20.3, "percent_of_atoms_that_lost_a_bond": 41, "percent_of_the_conductance_on_those": 48}, "structure_in_r²SCAN": {"repeat_A": [[4.8774, 0.0, 0.0]], "currents'_directions": {"[100]": [1.0, 0.0, 0.0]}, "atoms_A": [["Al", 3.198, 7.518, 13.048], ["Al", 0.759, 8.432, 14.578], ["Pt", 0.759, 7.516, 12.144], ["Pt", 3.198, 8.434, 15.482], ["Pt", 1.689, 6.011, 14.572], ["Pt", 4.127, 9.939, 13.054], ["Al", 4.124, 6.011, 15.463], ["Al", 1.686, 9.939, 12.163], ["Pt", 4.118, 5.092, 13.038], ["Pt", 1.679, 10.858, 14.588], ["Pt", 0.755, 7.513, 17.011], ["Pt", 3.193, 8.437, 10.615], ["Al", 1.693, 5.105, 12.137], ["Al", 4.131, 10.845, 15.489], ["Al", 4.134, 6.016, 10.616], ["Al", 1.695, 9.934, 17.011], ["Al", 0.749, 8.436, 9.727], ["Al", 3.188, 7.514, 17.9], ["Al", 1.684, 5.093, 17.005], ["Al", 4.123, 10.857, 10.621], ["Al", 0.74, 3.596, 14.573], ["Al", 3.178, 12.354, 13.053], ["Pt", 1.703, 6.005, 9.71], ["Pt", 4.141, 9.945, 17.916], ["Pt", 3.185, 3.578, 15.493], ["Pt", 0.746, 12.372, 12.133], ["Pt", 1.679, 10.841, 9.747], ["Pt", 4.118, 5.11, 17.88], ["Al", 3.174, 2.701, 13.044], ["Al", 0.736, 13.249, 14.582], ["Pt", 3.192, 3.588, 10.578], ["Pt", 0.753, 12.362, 17.049], ["Pt", 0.748, 2.722, 12.136], ["Pt", 3.187, 13.228, 15.49], ["Al", 3.2, 7.526, 8.177], ["Al", 0.761, 8.424, 19.449], ["Pt", 4.117, 9.96, 8.175], ["Pt", 1.679, 5.99, 19.451], ["Al", 0.742, 3.585, 9.674], ["Al", 3.181, 12.365, 17.952], ["Pt", 0.782, 2.675, 16.966], ["Pt", 3.221, 13.275, 10.66], ["Pt", 4.157, 5.125, 8.206], ["Pt", 1.718, 10.825, 19.42], ["Pt", 0.757, 7.504, 7.339], ["Pt", 3.195, 8.446, 20.287], ["Al", 0.757, 13.354, 9.756], ["Al", 3.195, 2.596, 17.87], ["Al", 4.143, 6.04, 20.325], ["Al", 1.704, 9.91, 7.301], ["Pt", 1.671, 1.2, 14.574], ["Pt", 4.11, 14.75, 13.052], ["Al", 4.139, 1.148, 15.507], ["Al", 1.701, 14.802, 12.119], ["Al", 3.202, 12.396, 8.244], ["Al", 0.763, 3.554, 19.382], ["Al", 1.72, 5.043, 7.314], ["Al", 4.159, 10.907, 20.312], ["Al", 4.095, 1.157, 10.632], ["Al", 1.656, 14.793, 16.994], ["Al", 3.218, 2.619, 8.081], ["Al", 0.779, 13.331, 19.546], ["Pt", 4.114, 0.349, 13.083], ["Pt", 1.676, 15.601, 14.543], ["Pt", 3.181, 3.656, 20.185], ["Pt", 0.742, 12.294, 7.441], ["Al", 1.683, 0.288, 12.173], ["Al", 4.122, 15.662, 15.453], ["Pt", 1.664, 1.237, 9.78], ["Pt", 4.103, 14.713, 17.846], ["Pt", 0.797, 7.552, 21.875], ["Pt", 3.236, 8.398, 5.751], ["Al", 4.133, 5.998, 5.641], ["Al", 1.694, 9.952, 21.986], ["Al", 1.707, 0.076, 17.139], ["Al", 4.146, 15.874, 10.488], ["Pt", 0.748, 2.576, 7.23], ["Pt", 3.187, 13.374, 20.396], ["Al", 1.659, 5.116, 21.982], ["Al", 4.098, 10.834, 5.645], ["Pt", 1.715, 15.689, 9.742], ["Pt", 4.153, 0.261, 17.884], ["Pt", 4.198, 14.775, 8.191], ["Pt", 1.759, 1.175, 19.435], ["Al", 0.771, 8.487, 4.946], ["Al", 3.21, 7.463, 22.68], ["Pt", 3.23, 3.665, 5.766], ["Pt", 0.792, 12.285, 21.86], ["Pt", 1.685, 6.059, 4.984], ["Pt", 4.124, 9.891, 22.643], ["Al", 0.769, -1.327, 14.652], ["Al", 3.208, 17.277, 12.974], ["Pt", 3.182, -1.151, 15.442], ["Pt", 0.743, 17.101, 12.184], ["Pt", 1.65, 10.824, 4.975], ["Pt", 4.088, 5.126, 22.651], ["Al", 4.208, 1.172, 20.23], ["Al", 1.769, 14.778, 7.396], ["Pt", 4.167, 0.234, 8.266], ["Pt", 1.729, 15.716, 19.36], ["Pt", 0.722, 2.718, 21.766], ["Pt", 3.161, 13.232, 5.86], ["Pt", 3.095, -1.196, 10.639], ["Pt", 0.656, 17.146, 16.987], ["Al", 0.765, 3.737, 5.022], ["Al", 3.204, 12.213, 22.605], ["Al", 0.667, -1.258, 9.821], ["Al", 3.105, 17.208, 17.805], ["Al", 1.753, 0.264, 7.462], ["Al", 4.192, 15.686, 20.164], ["Al", 3.093, -2.055, 13.05], ["Al", 0.655, 18.005, 14.576], ["Pt", 0.686, -2.013, 12.206], ["Pt", 3.125, 17.963, 15.42], ["Al", 0.701, 13.213, 5.109], ["Al", 3.14, 2.737, 22.517]]}, "run_times": ["r²SCAN relaxation of a bulk crystal, in VASP, 2 runs (8 atoms): 48 to 188 s each on 16 vCPUs (AMD EPYC).", "r²SCAN bands of a bulk crystal, in VASP (8 atoms): 1,477 s on 32 vCPUs (AMD EPYC).", "PBEsol relaxation of a bulk crystal, in VASP, 2 runs (8 atoms): 23 to 57 s each on 16 vCPUs (AMD EPYC, Intel Xeon).", "PBEsol bands of a bulk crystal, in VASP (8 atoms): 867 s on 32 vCPUs (Intel Xeon).", "RPBE relaxation of a bulk crystal, in VASP, 2 runs (8 atoms): 16 to 48 s each on 16 vCPUs (Intel Xeon).", "RPBE bands of a bulk crystal, in VASP (8 atoms): 452 s on 32 vCPUs (AMD EPYC).", "PBEsol relaxation of a wire, in VASP, 2 runs (116 atoms): 14,653 to 26,743 s each on 32 vCPUs (Intel Xeon).", "r²SCAN relaxation of a wire, in VASP (116 atoms): 21,748 s on 32 vCPUs (Intel Xeon).", "r²SCAN single point of a wire, in VASP, 2 runs (116 atoms): 10,664 to 22,732 s each on 32 vCPUs (Intel Xeon).", "single point or bands in VASP, with no result as it passed its time limit: 60,004 s on 32 vCPUs (Intel Xeon).", "r²SCAN bands of a wire, in VASP (116 atoms): 35,878 s on 32 vCPUs (Intel Xeon).", "r²SCAN single point of a bulk crystal, in VASP (8 atoms): 320 s on 16 vCPUs (AMD EPYC).", "PBEsol bands of a wire, in VASP (116 atoms): 44,011 s on 32 vCPUs (AMD EPYC).", "PBEsol single point of a bulk crystal, in VASP (8 atoms): 139 s on 16 vCPUs (Intel Xeon).", "RPBE bands of a wire, in VASP (116 atoms): 36,921 s on 32 vCPUs (AMD EPYC).", "RPBE single point of a bulk crystal, in VASP (8 atoms): 107 s on 16 vCPUs (Intel Xeon)."]}